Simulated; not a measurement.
{"formula": "Cs2Mg(SCN)4·2H2O", "space_group": "C2/c", "property": "lattice thermal conductivity", "of": {"temperature_K": 300}, "method": {"name": "the phonons' Boltzmann equation with three-phonon, four-phonon and isotope scattering, and wave-like tunnelling between branches, on forces from r²SCAN+rVV10", "program": "The DFT code, phono3py 4.13 and FourPhonon 1.3, with our own scripts for the force constants", "known_error": "In our tests near 300 K, some in PBEsol, crystals that were too anharmonic for this method or had imaginary modes came out at 0.3 to 4 times the measured value."}, "notes": ["The crystal is taken as perfectly ordered, and any mixing of its elements on one kind of site, as in a solid solution, would usually lower the conductivity, and greatly if their masses differ widely.", "An element's sites are numbered in the order in which the structure lists them.", "Wavevectors q are in the reciprocal axes of the conventional cell.", "The remaining notes are on the crystal's structure and ground state.", "The gap in r²SCAN+rVV10 is typically 20 to 30% too narrow, by our tests."], "caution": "Some of these results are doubtful; see the notes after them.", "structure": {"cell": {"a": 15.512, "b": 11.355, "c": 11.187, "beta": 133.22}, "sites": [["Cs", "8f", 0.1472, 0.3679, 0.1597], ["Mg", "4a", 0, 0, 0], ["C", "8f", 0.0973, 0.2413, 0.4668], ["C", "8f", 0.2422, 0.1211, 0.117], ["O", "8f", 0.1078, 0.0525, 0.7471], ["N", "8f", 0.0553, 0.1512, 0.4578], ["N", "8f", 0.1484, 0.0911, 0.0616], ["H", "8f", 0.108, 0.1349, 0.772], ["H", "8f", 0.1119, 0.0067, 0.8238], ["S", "8f", 0.1267, 0.3417, 0.8045], ["S", "8f", 0.1523, 0.3674, 0.4817]], "relaxed_in": "r²SCAN+rVV10", "starting_structure": "a calculated one from the Materials Cloud three-dimensional crystals database, as copied in the data set Massive Atomic Diversity"}, "values": {"conductivity_W_per_m_K": null}, "ground_state": {"method": "r²SCAN+rVV10", "program": "dft", "energy_above_hull_meV_per_atom": 99, "magnetic_order": "none"}, "notes_on_the_results": {"notes": ["The conductivity isn't settled, since the calculation gives its phonons a mean width of 70.9% of their frequencies, counting none as over 100%, which is too wide for the method, whose limit is 8%. That width may be the method's error, since the crystal has stiff bonds, with phonons up to 3740 cm⁻¹, and where such bonds swing, as in a molecular ion, this method can overstate four-phonon scattering. Without four-phonon scattering, whose calculated rates are unsure once they are so high, the mean width would be 7.6%. The fitted force constants give no imaginary phonon.", "The solution itself came to 1.62 W/(m K), as a mean over directions. That and the figures below may be far off, and count as no values. In our tests, crystals that were too anharmonic mostly came out at 0.4 to 0.9 times their measured conductivities, but CuI at 4 times. The force constants were fitted to the forces in 70 randomly displaced supercells, with Born charges found by perturbation theory with r²SCAN.", "By direction, the solution came to 1.16 W/(m K) along a, 2.72 along b and 1.52 along c, and its principal values are 0.62, 1.53 and 2.72. The lowest lies 7° from the normal to b and c.", "The heat capacity is 1.67 MJ/(m³ K). In displacements as large as classical thermal motion's, the cubic forces are 19% of the harmonic ones. The strongest bonds set that figure, which says little of a loosely held atom. Over all the modes, most of which carry little heat, the phonons' widths are on average 70.9% of their frequencies, and would be 7.6% without four-phonon scattering. Four-phonon collisions make 80% of the scattering of those that carry the heat.", "Half of the heat is carried by phonons below 26 cm⁻¹, and nine tenths below 75, in a spectrum that reaches 3740 and whose widest gap runs from 2150 to 3524. Half is carried by free paths of over 1.5 nm, in modes that hold 0.29% of the heat capacity. Half is carried by phonons that are faster than 1.8 km/s, and half by those that live longer than 0.73 ps. These medians follow whichever modes still carry the heat, so more scattering can raise them. Those figures are of the mean over directions. In the worst one, half of the heat is carried by modes that hold 0.11% of the heat capacity, and the carriers' velocities have a median component that way of 1.6 km/s, and their lifetimes a median of 0.98 ps. In the best, those are 0.11%, 1.7 km/s and 0.60 ps.", "By frequency, 32% of the heat is carried below 20 cm⁻¹, and from there, in steps of 10 cm⁻¹, the shares are 37, 11, 4, 3, 2, 3, 2 and 2%, with 5% above 100. By branch, counted from the lowest at each wavevector, the first 6 carry 21, 36, 20, 3, 1 and 1%, and the other 120 together 18%.", "These are the 8 modes with the largest shares of the heat on this mesh of 150 wavevectors, each with its number of equivalent wavevectors, its frequency, speed and lifetime, and their joint share: branch 2 at q = (0, 0, 1/5), ×2, 17 cm⁻¹, 2.6 km/s, 3.0 ps, 9.9%; branch 3 at q = (0, 0, 1/5), ×2, 26 cm⁻¹, 2.9 km/s, 2.3 ps, 9.4%; branch 2 at q = (0, 1/5, 0), ×2, 10 cm⁻¹, 1.7 km/s, 4.7 ps, 4.2%; branch 1 at q = (0, 0, 1/5), ×2, 12 cm⁻¹, 1.7 km/s, 2.4 ps, 3.2%; branch 2 at q = (0, 1/5, 1/5), ×4, 22 cm⁻¹, 2.0 km/s, 1.0 ps, 3.1%; branch 1 at q = (1/3, 1/5, −1/5), ×4, 18 cm⁻¹, 2.2 km/s, 0.90 ps, 3.0%; branch 2 at q = (1/3, 1/5, −2/5), ×4, 23 cm⁻¹, 2.5 km/s, 0.75 ps, 3.0%; branch 3 at q = (0, 1/5, 0), ×2, 24 cm⁻¹, 3.9 km/s, 0.57 ps, 2.7%. The modes nearest Γ also stand for the longer waves that the mesh misses, so their shares, and those of the lowest frequencies, depend on the mesh. The four-phonon rates are sampled at random, so the lifetime and share of a mode that is scattered mostly that way can be far off.", "It would be 12% higher without four-phonon scattering, the same with one isotope of each element, and the same by relaxation times, which treat every collision as resisting the flow. Tunnelling between modes gives 98% of it, or 1.6 W/(m K), which is left out of the shares of the heat above. In grains of 100 nm, whose walls scatter every phonon, it is 1.62 W/(m K), or 100% as much. That includes 1.6 W/(m K) of tunnelling, which was calculated again with the walls' scattering added to the modes' widths. Of the heat in those grains, tunnelling aside, half is carried below 26 cm⁻¹ and nine tenths below 75, and the lowest three branches carry 76%. With tunnelling, the conductivity within such a grain is 1.15 W/(m K) along a, 2.72 along b and 1.52 along c. Tunnelling isn't calculated again for the mean values without four-phonon scattering and with one isotope of each element, but is held at 1.6 W/(m K).", "By the fitted force constants, the lowest optical mode at Γ is 39 cm⁻¹, moving the atoms mostly along b, with 46% of its kinetic energy on Cs and 31% on S (28% on S2); and the lowest mode of the waves that double the cell, at the zone-boundary point q = (1, 0, 0), is 20 cm⁻¹, with 46% of its kinetic energy on Cs, 21% on S (12% on S2) and 11% on N. Under 40 cm⁻¹ the fit can be off by tens of cm⁻¹, and can hide a weak instability. A mode can be low because its atoms are heavy, so these shares needn't show which atom is held most loosely.", "At 300 K its phonons are strongly damped. Heat then also shifts their frequencies, which is left out, and can change the value by a third or more. The widths and the four-phonon share may be too high, and the conductivity too low, since the crystal has stiff bonds, with phonons up to 3740 cm⁻¹, and where such bonds swing, as in a molecular ion, this method can overstate four-phonon scattering. Hydrogen's zero-point motion is large, and its effect on the force constants is left out. In our test, r²SCAN gave LiH 1.5 times its measured conductivity, and NaH 3 times a pressed pellet's.", "In its harmonic spectrum, by frozen waves, a mode at Γ or on the zone's boundary is too soft, beside the calculation's noise, to be sure of its frequency or that it's real."]}, "run_times": {"this_property": ["Drawing of randomly displaced supercells: 7 s on 4 vCPUs (AMD EPYC).", "r²SCAN+rVV10 single point, 74 runs: from 9 s (126 atoms, 4 k-points) to 99 s (210 atoms, 4 k-points) on 16 vCPUs, summing to 43 min.", "r²SCAN DFPT permittivity and Born charges with their ground state (42 atoms, 16 k-points, further k-points of its own for the field's response): 47 s on 16 vCPUs (Intel Xeon).", "phono3py and FourPhonon, phonon Boltzmann transport with three-phonon scattering and randomly sampled four-phonon processes, after a fit of force constants to given forces (42 atoms, 150 three-phonon q-points): 20 min on 16 vCPUs (Intel Xeon).", "Together these used 17 vCPU-hours."]}}